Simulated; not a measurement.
{"series": "Responses to fields and strains: ZnO with n Be on cation sites, in a cell of 48 formula units, as a film at +3% strain", "what_changes": "the number n", "about": "These values are gathered from the members' own records, and the series may have further members that aren't given here. A pair of members is compared in the methods that have both. The methods disagree on it if two put it in opposite orders, each by more than any stated margin, and it's otherwise too close to tell if one is within that margin. Signs are counted likewise. A percentage is null where the mean size is within the margin. Agreement between methods doesn't show that they're right.", "quantities": [{"quantity": "the wurtzite phase's static permittivity along c", "methods_and_checks": ["DFT, for one domain at 0 K, from structures that the learned potential PET-MAD proposed. Each functional has its own relaxations. Against measurements, the static permittivity of stress-free cells in r²SCAN+rVV10 had errors of +12 to +18% (2 values) in ZnO and its alloys."], "members": [{"member": "n = 0 (Zn48O48)", "r²SCAN+rVV10": 10.43, "r²SCAN": 10.49, "PBEsol": 11.67, "LDA": 10.9}, {"member": "n = 4 (Zn44Be4O48)", "r²SCAN+rVV10": 10.33, "r²SCAN": 10.41, "PBEsol": 11.35, "LDA": 10.64}, {"member": "n = 12 (Zn36Be12O48)", "r²SCAN+rVV10": 10.34, "r²SCAN": 10.44, "PBEsol": 11.06, "LDA": 10.39}], "agreement": {"margin": 0.05, "all methods": {"on_each_member's_sign": {"agree": 3, "disagree": 0}, "on_each_pair's_order": {"agree": 1, "disagree": 0, "too_close_to_tell": 2}}, "r²SCAN against r²SCAN+rVV10": {"on_each_member's_sign": {"agree": 3, "disagree": 0}, "on_each_pair's_order": {"agree": 1, "disagree": 0, "too_close_to_tell": 2}, "mean_difference": 0.08, "mean_absolute_difference_as_percent_of_the_mean_size": 0.8, "mean_absolute_difference_in_changes_between_members_as_percent_of_their_mean_size": 40.0}, "PBEsol against r²SCAN+rVV10": {"on_each_member's_sign": {"agree": 3, "disagree": 0}, "on_each_pair's_order": {"agree": 2, "disagree": 0, "too_close_to_tell": 1}, "mean_difference": 0.993, "mean_absolute_difference_as_percent_of_the_mean_size": 9.6, "mean_absolute_difference_in_changes_between_members_as_percent_of_their_mean_size": 520.0}, "LDA against r²SCAN+rVV10": {"on_each_member's_sign": {"agree": 3, "disagree": 0}, "on_each_pair's_order": {"agree": 2, "disagree": 0, "too_close_to_tell": 1}, "mean_difference": 0.277, "mean_absolute_difference_as_percent_of_the_mean_size": 2.7, "mean_absolute_difference_in_changes_between_members_as_percent_of_their_mean_size": 420.0}}}, {"quantity": "the wurtzite phase's e33, in C/m²", "methods_and_checks": ["DFT, for one domain at 0 K, from structures that the learned potential PET-MAD proposed. Each functional has its own relaxations. Against measurements, the constants e of stress-free cells in r²SCAN+rVV10 had errors of +9 to +43% (3 values) in ZnO and its alloys."], "members": [{"member": "n = 0 (Zn48O48)", "r²SCAN+rVV10": 1.83, "r²SCAN": 1.77, "PBEsol": 1.71, "LDA": 1.79}, {"member": "n = 4 (Zn44Be4O48)", "r²SCAN+rVV10": 1.81, "r²SCAN": 1.73, "PBEsol": 1.69, "LDA": 1.76}, {"member": "n = 12 (Zn36Be12O48)", "r²SCAN+rVV10": 1.77, "r²SCAN": 1.69, "PBEsol": 1.66, "LDA": 1.72}], "agreement": {"margin": 0.015, "all methods": {"on_each_member's_sign": {"agree": 3, "disagree": 0}, "on_each_pair's_order": {"agree": 3, "disagree": 0}}, "r²SCAN against r²SCAN+rVV10": {"on_each_member's_sign": {"agree": 3, "disagree": 0}, "on_each_pair's_order": {"agree": 3, "disagree": 0}, "mean_difference": -0.0733, "mean_absolute_difference_as_percent_of_the_mean_size": 4.1, "mean_absolute_difference_in_changes_between_members_as_percent_of_their_mean_size": 33.3}, "PBEsol against r²SCAN+rVV10": {"on_each_member's_sign": {"agree": 3, "disagree": 0}, "on_each_pair's_order": {"agree": 3, "disagree": 0}, "mean_difference": -0.117, "mean_absolute_difference_as_percent_of_the_mean_size": 6.5, "mean_absolute_difference_in_changes_between_members_as_percent_of_their_mean_size": 16.7}, "LDA against r²SCAN+rVV10": {"on_each_member's_sign": {"agree": 3, "disagree": 0}, "on_each_pair's_order": {"agree": 3, "disagree": 0}, "mean_difference": -0.0467, "mean_absolute_difference_as_percent_of_the_mean_size": 2.6, "mean_absolute_difference_in_changes_between_members_as_percent_of_their_mean_size": 16.7}}}, {"quantity": "the wurtzite phase's d33 with its plane clamped, in pm/V", "methods_and_checks": ["DFT, for one domain at 0 K, from structures that the learned potential PET-MAD proposed. Each functional has its own relaxations. Against measurements, the constants d of stress-free cells in r²SCAN+rVV10 had errors of +71 to +122% (2 values) in ZnO and its alloys."], "members": [{"member": "n = 0 (Zn48O48)", "r²SCAN+rVV10": 11.49, "r²SCAN": 11.07, "PBEsol": 10.74, "LDA": 10.22}, {"member": "n = 4 (Zn44Be4O48)", "r²SCAN+rVV10": 10.4, "r²SCAN": 9.91, "PBEsol": 9.8, "LDA": 9.3}, {"member": "n = 12 (Zn36Be12O48)", "r²SCAN+rVV10": 8.86, "r²SCAN": 8.53, "PBEsol": 8.45, "LDA": 8.04}], "agreement": {"margin": 0.05, "all methods": {"on_each_member's_sign": {"agree": 3, "disagree": 0}, "on_each_pair's_order": {"agree": 3, "disagree": 0}}, "r²SCAN against r²SCAN+rVV10": {"on_each_member's_sign": {"agree": 3, "disagree": 0}, "on_each_pair's_order": {"agree": 3, "disagree": 0}, "mean_difference": -0.413, "mean_absolute_difference_as_percent_of_the_mean_size": 4.0, "mean_absolute_difference_in_changes_between_members_as_percent_of_their_mean_size": 6.1}, "PBEsol against r²SCAN+rVV10": {"on_each_member's_sign": {"agree": 3, "disagree": 0}, "on_each_pair's_order": {"agree": 3, "disagree": 0}, "mean_difference": -0.587, "mean_absolute_difference_as_percent_of_the_mean_size": 5.7, "mean_absolute_difference_in_changes_between_members_as_percent_of_their_mean_size": 12.9}, "LDA against r²SCAN+rVV10": {"on_each_member's_sign": {"agree": 3, "disagree": 0}, "on_each_pair's_order": {"agree": 3, "disagree": 0}, "mean_difference": -1.06, "mean_absolute_difference_as_percent_of_the_mean_size": 10.4, "mean_absolute_difference_in_changes_between_members_as_percent_of_their_mean_size": 17.1}}}, {"quantity": "the wurtzite phase's thickness coupling kt², in %", "methods_and_checks": ["DFT, for one domain at 0 K, from structures that the learned potential PET-MAD proposed. Each functional has its own relaxations. This quantity wasn't checked against measurements in ZnO."], "members": [{"member": "n = 0 (Zn48O48)", "r²SCAN+rVV10": 18.6, "r²SCAN": 17.5, "PBEsol": 15.1, "LDA": 15.9}, {"member": "n = 4 (Zn44Be4O48)", "r²SCAN+rVV10": 17.0, "r²SCAN": 15.7, "PBEsol": 14.1, "LDA": 14.8}, {"member": "n = 12 (Zn36Be12O48)", "r²SCAN+rVV10": 14.6, "r²SCAN": 13.5, "PBEsol": 12.5, "LDA": 13.1}], "agreement": {"margin": 0.15, "all methods": {"on_each_member's_sign": {"agree": 3, "disagree": 0}, "on_each_pair's_order": {"agree": 3, "disagree": 0}}, "r²SCAN against r²SCAN+rVV10": {"on_each_member's_sign": {"agree": 3, "disagree": 0}, "on_each_pair's_order": {"agree": 3, "disagree": 0}, "mean_difference": -1.17, "mean_absolute_difference_as_percent_of_the_mean_size": 7.0, "mean_absolute_difference_in_changes_between_members_as_percent_of_their_mean_size": 5.0}, "PBEsol against r²SCAN+rVV10": {"on_each_member's_sign": {"agree": 3, "disagree": 0}, "on_each_pair's_order": {"agree": 3, "disagree": 0}, "mean_difference": -2.83, "mean_absolute_difference_as_percent_of_the_mean_size": 16.9, "mean_absolute_difference_in_changes_between_members_as_percent_of_their_mean_size": 35.0}, "LDA against r²SCAN+rVV10": {"on_each_member's_sign": {"agree": 3, "disagree": 0}, "on_each_pair's_order": {"agree": 3, "disagree": 0}, "mean_difference": -2.13, "mean_absolute_difference_as_percent_of_the_mean_size": 12.7, "mean_absolute_difference_in_changes_between_members_as_percent_of_their_mean_size": 30.0}}}, {"quantity": "the wurtzite phase's C33, in GPa", "methods_and_checks": ["DFT, for one domain at 0 K, from structures that the learned potential PET-MAD proposed. Each functional has its own relaxations. Against measurements, the stiffness of stress-free cells in r²SCAN+rVV10 had errors of −19 to +14% (5 values) in ZnO and its alloys."], "members": [{"member": "n = 0 (Zn48O48)", "r²SCAN+rVV10": 160.0, "r²SCAN": 160.0, "PBEsol": 159.0, "LDA": 175.0}, {"member": "n = 4 (Zn44Be4O48)", "r²SCAN+rVV10": 174.0, "r²SCAN": 174.0, "PBEsol": 172.0, "LDA": 189.0}, {"member": "n = 12 (Zn36Be12O48)", "r²SCAN+rVV10": 199.0, "r²SCAN": 199.0, "PBEsol": 196.0, "LDA": 214.0}], "agreement": {"margin": 1.5, "all methods": {"on_each_member's_sign": {"agree": 3, "disagree": 0}, "on_each_pair's_order": {"agree": 3, "disagree": 0}}, "r²SCAN against r²SCAN+rVV10": {"on_each_member's_sign": {"agree": 3, "disagree": 0}, "on_each_pair's_order": {"agree": 3, "disagree": 0}, "mean_difference": 0.0, "mean_absolute_difference_as_percent_of_the_mean_size": 0.0, "mean_absolute_difference_in_changes_between_members_as_percent_of_their_mean_size": 0.0}, "PBEsol against r²SCAN+rVV10": {"on_each_member's_sign": {"agree": 3, "disagree": 0}, "on_each_pair's_order": {"agree": 3, "disagree": 0}, "mean_difference": -2.0, "mean_absolute_difference_as_percent_of_the_mean_size": 1.1, "mean_absolute_difference_in_changes_between_members_as_percent_of_their_mean_size": 5.1}, "LDA against r²SCAN+rVV10": {"on_each_member's_sign": {"agree": 3, "disagree": 0}, "on_each_pair's_order": {"agree": 3, "disagree": 0}, "mean_difference": 15.0, "mean_absolute_difference_as_percent_of_the_mean_size": 8.4, "mean_absolute_difference_in_changes_between_members_as_percent_of_their_mean_size": 0.0}}}]}